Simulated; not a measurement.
{"step": "Rh(C2H4)2(acac)* → Rh(C2H4)(acac)* + C2H4*", "covered_by": "B*, 20 in the cell, or 11.2 a nm²", "abbreviations": {"acac": "acetylacetonate, C5H7O2"}, "face": "Rh(211)", "about": "Part of a network of reactions for the thermal atomic layer deposition of Rh on itself. The slab was cut from the crystal at rev-vdW-DF2's lattice (a = 3.811 Å), and is 8.4 Å thick, with its lowest 50% of atoms held. It has (111) terraces three atoms wide, between (100) steps. In rev-vdW-DF2's tests of this slab with Cl, CO and an adatom, a finer k-mesh than the energies' moved an energy of adsorption by up to 0.02 eV (1.3%), a wider cell (where the site was the same) by 0.006 eV (0.4%), and more held layers by 0.03 eV (1.7%), where the percentages are of those energies' mean size. The clean slab has no moment in rev-vdW-DF2, but r²SCAN+rVV10 has a magnetic state that is 2 meV an atom lower, which isn't used.", "method": "Plane-wave PAW DFT in our DFT code. rev-vdW-DF2 made the structures and vibrations, from starts that learned potentials proposed, and r²SCAN+rVV10, optB88-vdW and RPBE are single points on those structures. optB88-vdW is close kin to rev-vdW-DF2, so their agreement shows little. RPBE has no dispersion, so it binds large fragments too weakly, to the slab and to each other. A star marks what is adsorbed. Energies are electronic, with no zero-point energy unless they say so. PET-MAD ran with D3 dispersion. The slab is Rh120, with its lowest 60 atoms held, in a cell of 1.78 nm² by 27.5 Å, with a dipole correction. Its k-mesh is 2×2 shifted for structures and 2×2 shifted for energies, which are extrapolated from a Gaussian smearing of 0.2 eV. Each energy had a search for lower electronic states. rev-vdW-DF2's also tested for a magnet, and the other methods have spin only where it found one. In a bond or a structure the slab's atoms are marked (s) and the layer's (l), and z is from the slab's highest atom under the layer alone. Atoms count as bonded within 1.22 times the sum of their covalent radii plus 0.1 Å, and hollows of different stacking aren't told apart. Wavenumbers are with the slab held still, so by the reduced mass the stretch of a bond to one of its atoms is too low, by up to about half where that atom is much the lighter. The layer is held still too, so the stretch of a heavy atom's bond to one of its light atoms can be several times too low. The layer serves as the surface. Its atoms stay near their places in the lowest arrangement found in which all touch the slab, and none of the slab's moves by over about 1.8 Å. Each energy is taken against that layer alone. Whatever the equation names is added to the whole layer. Whether such a layer would form, or last at a process's temperature, isn't tested here. Each reactant and product is at its lowest found, in a cell of its own with the whole layer.", "the_layer_alone_in_rev-vdW-DF2": {"copies_by_their_bonds": {"B to 5 Rh": 11, "B to 6 Rh": 6, "B to 7 Rh": 2, "B to 3 Rh": 1}, "contacts_of_bonding_length_between_copies": {"B–B": 2}, "copies_under_a_slab_atom": 9, "it_rebuilds_the_face": "It moves atoms of the slab by up to about 1.6 Å."}, "search": "The learned potential PET-MAD began 32 scans, and refined the lowest. DFT tried 2 of its lowest paths, and a lower one may exist. Moves between sites are taken to be faster than the step.", "known_errors": ["Against 15 barriers of small molecules on Ru, Rh, Ir and NiAl, derived from measurements (three are those of functionals that match molecular beams, one of them RPBE), the mean absolute error was 0.41 eV (46% of the mean size) in rev-vdW-DF2, 0.50 (55%) in r²SCAN+rVV10, 0.35 (39%) in optB88-vdW and 0.16 (18%) in RPBE. On average rev-vdW-DF2 put the 7 from the gas 0.56 eV (77%) too low, the 5 splittings on the surface 0.29 eV (31%) too low and the 3 recombinations 0.28 eV (22%) too high. In rev-vdW-DF2, 29 differences between them of over 0.2 eV (0.87 on average) were 58% off, and 86% had the right sign. So rev-vdW-DF2 missed our pass mark (0.2 eV and 25%, with differences under 50% off and 85% right in sign). RPBE met it. Trends between faces are barely tested. No measured case had a halogen, a precursor or a large ligand, or was on Mo or a silicide.", "In all 26 whole reactions that were checked against tabulated enthalpies (of metal halides, carbonyls and RuO₄), all four methods put the way from the gaseous precursor to the film too far uphill, by a mean 1.6 to 1.9 eV a molecule (47% to 57% of the mean size). Their spread doesn't show this error, and how it's shared among the steps is unknown.", "That check is of clean faces. Among spectators only two values were checked, water's binding among O on Ru and CO's barrier to burning among O on Rh (with 0.44 of a layer, against the measured 0.5), and the mean absolute error was 0.18 eV (20% of the mean size) in rev-vdW-DF2, 0.33 (37%) in r²SCAN+rVV10, 0.18 (21%) in optB88-vdW and 0.27 (30%) in RPBE. These are too few for a pass.", "A lower arrangement may exist. A fragment that is no step's reactant has seldom had such a start.", "Of 161 random states and tops on covered faces, a search twice as long from another seed found one lower by over 0.1 eV for 29 (18%), by 1.12 eV at most, and only a higher one for 25. It found one for 1 of the 2 that had none.", "In 14 random cases with no spin in the narrower cells, VASP's r²SCAN+rVV10 gave the saddles' heights over their two ends within 0.008 eV of this program's on average (1.0% of their mean size), and 0.04 eV at worst."], "outcome": "The top is a saddle that was converged on DFT's forces, with a negative curvature along its mode. DFT relaxations from its two sides gave the structures before and after it. Those could stop at 0.05 eV/Å, so either may be a shelf and no true minimum. It's the highest point of a path of several stages, not all of which DFT followed. The reactants are still whole on both sides of this saddle, so it only changes how they're bound. A further search went on from there towards the products, and its top lies 0.15 eV lower in rev-vdW-DF2.", "top_above_the_reactants_eV": {"covered": {"rev-vdW-DF2": 0.11, "r²SCAN+rVV10": 0.32, "optB88-vdW": 0.16, "RPBE": -0.36, "range": "0.68 eV, 286% of their mean size (0.21 eV without RPBE)"}, "clean": {"r²SCAN+rVV10": 0.37, "optB88-vdW": 0.3, "RPBE": 0.38}}, "top_above_the_free_molecule_eV": {"covered": {"rev-vdW-DF2": -2.63, "r²SCAN+rVV10": -2.97, "optB88-vdW": -2.65, "RPBE": -0.26, "range": "2.71 eV, 127% of their mean size (0.34 eV without RPBE)", "signs": "agree"}, "clean": {"r²SCAN+rVV10": -3.01, "optB88-vdW": -2.46, "RPBE": 0.35}}, "rise_of_the_top_from_the_clean_face_eV": {"r²SCAN+rVV10": 0.04, "optB88-vdW": -0.19, "RPBE": -0.6, "signs": "differ"}, "rates": {"about": "By transition-state theory, at kT/h over the highest in free energy of the top and the two sides, with no tunnelling, diffusion or count of equivalent paths. Where two fragments meet, a constant is per site, and is to be multiplied by both coverages. The adsorbate's atoms vibrate harmonically on a rigid slab, with imaginary modes and those under 50 cm⁻¹ raised to that, which understates the entropy of what is loosely bound. They leave out the layer's own vibrations and the entropy of its arrangements. The products apart have no energy here, so no rise to them is counted.", "°C": [200, 300, 400], "forward": {"rev-vdW-DF2_zero_point_change_to_the_top_eV": -0.02, "rev-vdW-DF2_prefactor_over_the_top_at_300_°C_per_s": "2.0e+13", "log10_rate_constant_per_s": {"rev-vdW-DF2": [12.3, 12.5, 12.7], "r²SCAN+rVV10": [10.1, 10.6, 11.1], "optB88-vdW": [11.8, 12.1, 12.3], "RPBE": [13.0, 13.1, 13.1], "range": [2.9, 2.5, 2.0], "range_without_RPBE": [2.2, 1.9, 1.6]}}, "from_the_gas": {"about": "Of an ideal gas that is trapped at every collision, and then either leaves or takes this step, on 15 sites a nm².", "collisions_per_site_and_s_at_10_Pa": [5000.0, 4600.0, 4200.0], "log10_chance_per_collision": {"rev-vdW-DF2": [0.0, 0.0, 0.0], "r²SCAN+rVV10": [0.0, 0.0, 0.0], "optB88-vdW": [0.0, 0.0, 0.0], "RPBE": [-8.6, -8.3, -8.0], "range": [8.6, 8.3, 8.0], "range_without_RPBE": [0.0, 0.0, 0.0]}}}, "in_rev-vdW-DF2": {"apart": {"Rh(C2H4)2(acac)*": "Rh to 1 Rh; C to 1 Rh (×3); O to 1 Rh (×2)"}, "along_the_path": {"before": {"eV_against_the_top_on_the_structures_mesh": -0.01, "parting_Rh1–C11_Å": 2.1, "bonded": "Rh to 2 Rh; C to 1 Rh (×3); O to 1 B"}, "top": {"eV_against_the_top_on_the_structures_mesh": 0.0, "parting_Rh1–C11_Å": 2.1, "bonded": "Rh to 2 Rh; C to 1 Rh (×3); O to 1 B"}, "after": {"eV_against_the_top_on_the_structures_mesh": -0.03, "parting_Rh1–C11_Å": 2.11, "bonded": "Rh to 3 Rh; C to 1 Rh (×3); O to 1 B"}}, "at_the_top": {"bonds_to_the_slab_Å": {"Rh1–Rh(s)": [2.79, 2.86], "C8–Rh(s)": [2.49], "C20–Rh(s)": [2.27], "C22–Rh(s)": [2.18], "O27–B(l)": [1.4]}, "own_bonds_Å": {"Rh1–C2": 2.09, "Rh1–C5": 2.13, "C2–C5": 1.42, "Rh1–C8": 2.15, "Rh1–C11": 2.1, "C8–C11": 1.42, "C14–C18": 1.5, "Rh1–O19": 2.12, "C18–O19": 1.27, "C18–C20": 1.44, "C20–C22": 1.43, "C22–C23": 1.5, "C22–O27": 1.42}, "bader_charge_e": -0.56, "bader_charges_e": {"Rh1": 0.55, "C2": -0.07, "C5": -0.08, "C8": -0.15, "C11": -0.06, "C14": -0.0, "C18": 0.81, "O19": -1.11, "C20": -0.1, "C22": 0.39, "C23": 0.04, "O27": -1.3}, "work_function_eV": {"the_layer_alone": 5.22, "with_it": 4.22}, "wavenumbers_cm-1": "22i 47 57 61 86 92 100 113 130 139 167 182 193 203 225 229 245 275 304 347 384 398 403 435 458 480 502 563 623 700 716 745 778 798 801 821 874 892 905 938 971 976 981 983 1001 1013 1074 1105 1172 1179 1184 1187 1190 1267 1330 1354 1382 1385 1407 1411 1412 1420 1439 1461 1470 1481 2733 2800 2911 2969 2989 2993 3020 3029 3034 3048 3050 3077 3084 3105 3117", "structure_Å": "Rh1 0.00 0.00 1.67; C2 0.87 -1.73 2.48; H3 1.92 -1.70 2.18; H4 0.34 -2.64 2.21; C5 0.43 -0.91 3.55; H6 -0.47 -1.20 4.11; H7 1.13 -0.28 4.10; C8 -1.88 -1.04 1.61; H9 -2.54 -1.07 0.71; H10 -1.80 -2.02 2.10; C11 -1.96 0.13 2.40; H12 -2.39 1.04 1.96; H13 -2.00 0.09 3.49; C14 3.81 2.09 2.66; H15 4.15 3.04 3.09; H16 4.40 1.91 1.73; H17 4.04 1.26 3.34; C18 2.35 2.08 2.30; O19 1.87 0.93 2.07; C20 1.68 3.36 2.23; H21 2.25 4.18 2.67; C22 0.34 3.68 1.87; C23 -0.36 4.90 2.40; H24 -0.89 4.62 3.33; H25 -1.10 5.26 1.68; H26 0.36 5.70 2.62; O27 -0.57 2.65 1.53; Rh(s) -1.15 -0.97 -0.76; Rh(s) 1.10 0.98 -0.70; Rh(s) 1.50 3.89 0.03; B(l) -0.26 2.42 0.18"}}, "notes": ["Rh(C2H4)2(acac)* is bound differently on the clean face (Rh to 2 Rh; C to 1 Rh (×3); H to 1 Rh; O to 1 Rh (×2)), so the two faces' values are of unlike states.", "Rh(C2H4)2(acac)* is taken as it lands from the gas, with no full bond from its Rh to the slab. A form with one may be much lower, and may be the one in which it lands on another face.", "Where a top lies below the reactants or the products, the barrier is only the rise to the higher of those."], "run_times": ["a search for a fragment's layers with the learned potential PET-MAD (162 atoms): 10,032 s on 16 vCPUs (AMD EPYC).", "anneals by molecular dynamics, and relaxations with a learned potential, and not DFT (140 atoms): 76 s on one shared H100.", "relaxations with a learned potential, and not DFT (140 atoms): 1 s on one shared H100.", "rev-vdW-DF2 relaxation of a slab in our DFT code, 4 runs (140 atoms): 194 to 329 s each on 16 vCPUs (AMD EPYC).", "rev-vdW-DF2 single point on a slab in our DFT code, with a search for lower electronic states, 4 runs (140 to 167 atoms): 91 to 1,346 s each on 16 vCPUs (AMD EPYC, Intel Xeon).", "a search for a fragment's poses with the learned potential PET-MAD (167 atoms): 3,145 s on 16 vCPUs (AMD EPYC).", "a search for a step's saddles with the learned potential PET-MAD, 2 runs (167 atoms): 3,264 to 4,727 s each on 16 vCPUs (Intel Xeon).", "rev-vdW-DF2 search for a saddle and its ends in our DFT code, with the learned potential PET-MAD choosing the steps, 2 runs (167 atoms): 4,856 to 21,425 s each on 16 vCPUs (Intel Xeon).", "r²SCAN+rVV10 single point on a slab in our DFT code, with a search for lower electronic states, 2 runs (140 to 167 atoms): 496 to 618 s each on 16 vCPUs (Intel Xeon).", "optB88-vdW single point on a slab in our DFT code, with a search for lower electronic states, 2 runs (140 to 167 atoms): 371 to 731 s each on 16 vCPUs (Intel Xeon).", "RPBE single point on a slab in our DFT code, with a search for lower electronic states, 2 runs (140 to 167 atoms): 81 to 217 s each on 16 vCPUs (AMD EPYC, Intel Xeon).", "rev-vdW-DF2 force constants of an adsorbate by finite differences in our DFT code, 5 runs (167 atoms): 2,768 to 3,501 s each on 16 vCPUs (Intel Xeon)."]}